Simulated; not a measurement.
{"formula": "KAsF6", "space_group": "R-3m", "property": "refractive index and optical absorption", "method": {"name": "r²SCAN by independent particles, moved to HSE06's gap, without excitons, local fields, phonons or spin–orbit coupling", "program": "dft", "known_error": "In our tests on 54 crystals with direct gaps over 1.2 eV, it missed the refractive index measured below the gap by 3% on average, while Abbe numbers were about a quarter too high, and absorption near the edge was often only half the measured."}, "notes": ["The onsets rest on HSE06's gap, which is too narrow in such halides, and leave out excitons, which lower a real edge and so take back part of that error. In our tests on five, that gap lay from 1.5 eV under the measured edge of absorption to 0.3 above it.", "The remaining notes are on the crystal's structure and ground state.", "A measured crystal that otherwise matches it is reported with a distortion to a lower symmetry, which the calculated one lacks.", "The gap of a halide in r²SCAN is typically 25 to 35% too narrow, by our tests."], "structure": {"cell": {"a": 7.376, "c": 7.153}, "sites": [["K", "3a", 0, 0, 0], ["As", "3b", 0, 0, 0.5], ["F", "18h", 0.1104, 0.8896, 0.6424]], "relaxed_in": "r²SCAN", "starting_structure": "a calculated one from the Materials Project"}, "values": {"refractive_index_at_long_wavelengths": 1.41, "electronic_permittivity": 1.98, "refractive_index_at_589_nm": 1.41, "refractive_index_at_589_nm_by_polarisation": {"across c": 1.41, "along c": 1.42}, "birefringence_at_long_wavelengths": 0.009, "birefringence_at_589_nm": 0.009, "abbe_number": 110, "onset_of_direct_absorption_at_1_per_μm_eV": 8.69, "onset_above_band_gap_eV": 0.73, "onset_of_direct_absorption_at_10_per_μm_eV": 9.06, "direct_absorption_at_589_nm_per_μm": 0, "efficiency_of_an_ideal_solar_cell_0.5_μm_thick_by_direct_absorption_percent": 0.0}, "ground_state": {"method": "r²SCAN", "program": "dft", "energy_above_hull_meV_per_atom": 0, "magnetic_order": "none"}, "notes_on_the_results": {"notes": ["Every transition is moved up by 1.60 eV, which makes the least direct gap 7.96 eV, as in HSE06. That is also its band gap.", "The transition across r²SCAN's least direct gap, at Γ, is forbidden or nearly so: its Kane energy 2|p|²/m is under 0.01 eV. The first transition at that point whose mean Kane energy is 1 eV or more lies 0.75 eV higher.", "Direct absorption that is under 1 per μm, but can still matter in a thick piece, begins at the least direct gap of 7.96 eV.", "Some polarisation reaches 1 per μm at 8.68 eV, and at 8.94 eV all of them do, a spread of 0.26 eV. By axis, it is first reached at 8.68 eV across c and 8.94 eV along c.", "Up to 15 eV, the mean ε₂, smoothed, has peaks of 1.3 at 9.9 eV, 3.8 at 13.5 eV and 1.6 at 14.6 eV."]}, "run_times": {"this_property": ["HSE06 single point with band energies (8 atoms, 54 k-points, bands at 2 k-points): 10 s on 16 vCPUs (AMD EPYC).", "r²SCAN single point with independent-particle optics, 2 runs (8 atoms, 175 k-points): 14 s (1 k-point for the optics, 18 empty bands) and 90 s (27 empty bands) on 4 vCPUs (AMD EPYC).", "Together these used 9.6 vCPU-minutes."]}}